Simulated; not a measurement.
{"formula": "La2RuAgZn", "space_group": "P2_1/m", "property": "orbital make-up of the electronic states", "method": {"name": "r²SCAN, with Löwdin's projections of the states", "program": "our DFT code", "known_error": "In our tests on 61 crystals, our DFT code and VASP agreed within 0.05 eV on a centre and 1 point on a share nine times in ten, but another choice of orbitals often changes a share by 10 to 60% of itself, and typically moves a centre by 0.1 eV, or by 0.3 for an early metal's d and 0.7 for a metal's p."}, "notes": ["Our DFT code projects the states on free atoms' orbitals, made orthogonal by Löwdin's method, and our own script averages over energy, so counts and shares are approximate.", "A shell's centre is the mean energy of the middle 80% of its filled states, over all its element's atoms, and its marks are the means around their 10% and 90% points. Its count includes its share of the bonds, so a formally empty shell has one too.", "In our tests against measurement (in arXiv:1505.05245 and arXiv:2007.11150), r²SCAN put the d states of Zn and Cd 1.6 to 3.2 eV too high.", "Energies are from the Fermi level, and states are counted down to −12 eV, or −17 for La 5d and Zn 3d. A shell may have gaps between its marks, so its centre is a mean and needn't be a level. Weight in a distant band can pull a mark far out, and the centre too.", "Densities of states are of both spins, and are converged to about 5%, except beside narrow peaks and in dips. Those at the Fermi level are averaged over about 0.1 eV, so beside a steep edge they take in its tail.", "The rest of the states lies in shells that aren't named, such as most elements' outer s, or in no orbital, as between the atoms. Most metals' empty p shells aren't projected on, so their neighbours' counts and shares take in part of that weight.", "The d shell of La is wide enough to take in part of the neighbours' states, so its weight in the filled states and at the Fermi level can be too high.", "The f shell of La is empty in the free atom, so its count is mixed in from other states, and its weight in the filled states and at the Fermi level depends much on the projection."], "structure": {"cell": {"a": 7.668, "b": 4.212, "c": 7.896, "beta": 107.74}, "sites": [["La", "2e", 0.1262, 0.25, 0.3475], ["La", "2e", 0.2719, 0.25, 0.9601], ["Ru", "2e", 0.8642, 0.25, 0.891], ["Ag", "2e", 0.6612, 0.25, 0.3413], ["Zn", "2e", 0.5512, 0.25, 0.6559]], "relaxed_in": "r²SCAN", "starting_structure": "a calculated one from the Alexandria database"}, "values": {"filled_shells": {"La 5d": {"electrons_per_atom": 2.3, "centre_eV": -1.95, "lower_mark_eV": -4.3, "upper_mark_eV": -0.3}, "La 4f": {"electrons_per_atom": 0.2, "centre_eV": -1.61, "lower_mark_eV": -3.4, "upper_mark_eV": -0.3}, "Ru 4d": {"electrons_per_atom": 7.4, "centre_eV": -2.01, "lower_mark_eV": -3.0, "upper_mark_eV": -1.0}, "Ag 4d": {"electrons_per_atom": 9.8, "centre_eV": -5.12, "lower_mark_eV": -5.7, "upper_mark_eV": -4.7}, "Zn 3d": {"electrons_per_atom": 10.0, "centre_eV": -7.27, "lower_mark_eV": -7.4, "upper_mark_eV": -7.0}}, "states_at_the_fermi_level_per_eV_per_atom": 0.68, "mean_states_per_eV_per_atom_in_ranges_from_the_fermi_level": {"−1.5 to 0 eV": 0.68, "−0.3 to 0 eV": 0.65, "0 to 0.3 eV": 0.6, "0 to 1.5 eV": 0.8}, "shares_at_the_fermi_level_percent": {"La 5d": 48, "Ru 4d": 15, "La 4f": 5, "Ag 4d": 1, "the rest": 31}, "states_at_the_fermi_level_per_eV_per_atom_of_its_element": {"La 5d": 0.81, "La 4f": 0.087, "Ru 4d": 0.5, "Ag 4d": 0.036, "Zn 3d": 0.009}}, "ground_state": {"method": "r²SCAN", "program": "our DFT code", "energy_above_hull_meV_per_atom": 46, "magnetic_order": "none"}, "notes_on_the_results": {"notes": ["Within 1.5 eV of the Fermi level the density of states, per eV and atom and averaged over about 0.1 eV, is highest (1.16) at the lower end of that range. Within 1.5 eV of the Fermi level it is lowest (0.48) at −0.60 eV."]}, "run_times": {"this_property": ["Our DFT code, r²SCAN single point with density of states (10 atoms, 225 k-points, 1,296-point k-mesh for the density of states): 42 s on 16 vCPUs (AMD EPYC)."]}}